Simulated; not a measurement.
{"formula": "NdV2O6(IO3)", "space_group": "Pbcm", "property": "Bader charges", "method": {"name": "r²SCAN, with Bader's analysis of the density", "program": "our DFT code", "known_error": "In our tests on ten compounds of lanthanides with 4f in the core, our DFT code's charge on the lanthanide was 0.03 to 0.08 e higher than VASP's, and no other element's differed by more."}, "notes": ["Sites are numbered by element in the order of the structure's list, and are given only where an element's atoms differ by 0.05 e or more.", "A Bader charge is not an oxidation state: in a salt it's usually smaller, and in an alloy it also counts how the atoms share the space.", "Our own script averages the atoms' charges, and gives any maximum of the density on a bond between two like atoms of a non-metal or metalloid to those atoms.", "The values leave out spin–orbit coupling.", "The remaining notes are on the crystal's structure and ground state.", "Nd is calculated as trivalent, with its 4f electrons held in the core, so their moment and levels are left out. Its PAW file is pslibrary's, regenerated with an added f projector that was set by agreement with VASP.", "The gap in r²SCAN is usually too narrow, but the 4f levels that are left out, above all Pr's and Tb's, can really lie inside a wide gap, and make the real one narrower still.", "The ground state's values with spin–orbit coupling are our DFT code's without it, plus the changes that VASP finds in r²SCAN, since our DFT code can't add it with our PAW files that hold 4f electrons in the core."], "structure": {"cell": {"a": 7.03, "b": 14.463, "c": 7.221}, "sites": [["Nd", "4d", 0.1486, 0.0476, 0.25], ["V", "4c", 0.4645, 0.25, 0], ["V", "4d", 0.1804, 0.7715, 0.25], ["I", "4d", 0.2971, 0.4445, 0.25], ["O", "4c", 0.7397, 0.25, 0], ["O", "4d", 0.0108, 0.6942, 0.25], ["O", "4d", 0.083, 0.8751, 0.25], ["O", "4d", 0.4682, 0.779, 0.25], ["O", "4d", 0.4749, 0.9993, 0.25], ["O", "8e", 0.1741, 0.5109, 0.0704], ["O", "8e", 0.3309, 0.1584, 0.0446]], "relaxed_in": "r²SCAN", "starting_structure": "a measured one from the Crystallography Open Database"}, "values": {"mean_charges_e": {"Nd": 2.37, "V": 2.3, "I": 2.75, "O": -1.08}, "charges_of_unlike_sites_e": {"O1": -1.14, "O2": -0.94, "O3": -0.97, "O4": -1.16, "O5": -1.16, "O6": -1.19, "O7": -0.98}, "mean_basin_volumes_Å3": {"Nd": 16.0, "V": 7.2, "I": 15.0, "O": 15.3}}, "ground_state": {"method": "r²SCAN", "program": "our DFT code", "energy_above_hull_meV_per_atom": 0, "magnetic_order_without_4f_moments": "none"}, "run_times": {"this_property": ["Our DFT code, r²SCAN single point with Bader charges (52 atoms, 60 k-points): 64 s on 16 vCPUs (Intel Xeon)."]}}